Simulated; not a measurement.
{"formula": "TmPtSb", "space_group": "F-43m", "property": "elastic stiffness", "method": {"name": "r²SCAN, from the stresses under strains of about 1% with the atoms relaxed, at 0 K", "program": "our DFT code", "known_error": "In our tests of r²SCAN on semiconductors and insulators without moments, the bulk modulus was typically 6% from the measured one (167 crystals), and the shear modulus 4%, mostly too high (57)."}, "notes": ["The constants are the independent ones, in Voigt's notation.", "The first three moduli are a polycrystal's, as Hill's means of Reuss's and Voigt's bounds, and they give the sound speeds and the Debye temperature. The hydrostatic bulk modulus is a single crystal's, in the limit of zero pressure. The minimum conductivity is Cahill's estimate of what vibrations alone would carry in the same solid fully disordered, at high temperature, and isn't the crystal's.", "An elastically stable crystal can still have unstable vibrations.", "With 4f held in the core, any softening from those electrons' order or their response to a strain is left out. In our tests on 19 such crystals of trivalent lanthanides, eight of them elements, the bulk modulus was typically 4% from the measured one.", "The values leave out spin–orbit coupling.", "The remaining notes are on the crystal's structure and ground state.", "Tm is calculated as trivalent, with its 4f electrons held in the core, so their moment and levels are left out. Its PAW file is pslibrary's, regenerated with an added f projector that was set by agreement with VASP.", "Tm's empty 4f level may really lie below the conduction band, and narrow the gap.", "The ground state's band edges weren't searched for again with spin–orbit coupling, so its gap with that may be too wide. The ground state's two gaps alone don't show whether spin–orbit coupling has inverted the bands.", "With spin–orbit coupling a gap in r²SCAN is usually too narrow, unless the bands are inverted, so it needn't be nearer the real one than the gap without.", "The ground state's values with spin–orbit coupling are our DFT code's without it, plus the changes that VASP finds in r²SCAN, since our DFT code can't add it with our PAW files that hold 4f electrons in the core."], "caution": "The crystal's structure or ground state is in some doubt; see the notes after the results.", "values": {"bulk_modulus_GPa": 114, "shear_modulus_GPa": 56.7, "young_modulus_GPa": 146, "poisson_ratio": 0.29, "elastically_stable": true, "elastic_constants_GPa": {"C11": 184, "C12": 79.1, "C44": 59.9}, "density_g_per_cm3": 11.7, "hydrostatic_bulk_modulus_GPa": 114, "bulk_modulus_bounds_GPa": [114, 114], "shear_modulus_bounds_GPa": [56.6, 56.9], "universal_anisotropy_index": 0.02, "bulk_over_shear_modulus": 2.01, "young_moduli_along_x_y_z_GPa": [136, 136, 136], "linear_compressibilities_along_x_y_z_per_TPa": [2.92, 2.92, 2.92], "longitudinal_sound_speed_km_per_s": 4.03, "transverse_sound_speed_km_per_s": 2.2, "mean_sound_speed_km_per_s": 2.46, "debye_temperature_K": 257, "minimum_lattice_thermal_conductivity_W_per_m_K": 0.58}, "structure": {"cell": {"a": 6.511}, "sites": [["Tm", "4a", 0, 0, 0], ["Pt", "4c", 0.25, 0.25, 0.25], ["Sb", "4b", 0.5, 0.5, 0.5]], "relaxed_in": "r²SCAN", "starting_structure": "a calculated one from the Materials Project"}, "ground_state": {"method": "r²SCAN", "program": "our DFT code", "energy_above_hull_meV_per_atom": 0, "magnetic_order_without_4f_moments": "none"}, "notes_on_the_results": {"notes": ["The remaining notes are on the crystal's structure and ground state.", "Without spin–orbit coupling, a narrow gap in r²SCAN of a compound of Sb, Te, Hg or Tl can be too wide as well as too narrow."]}, "run_times": {"this_property": ["Our DFT code, r²SCAN relaxation in a fixed cell for the elastic constants, 2 runs (3 atoms, 16×16×16 k-mesh): 40 s (5 steps) and 60 s (4 steps) on 16 vCPUs (AMD EPYC)."]}}